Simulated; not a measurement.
{"formula": "La2Mg16Rh", "space_group": "R3m", "property": "electric field gradients and quadrupole couplings", "method": {"name": "r²SCAN", "program": "dft", "known_error": "In our tests on 74 crystals, 83 quadrupole couplings of various elements lay typically 10% from the measured ones, and within 25% four times in five, though small ones can be far off."}, "notes": ["The gradients are for atoms at rest. Vzz is the tensor's principal value of largest size. A coupling is the size of eQVzz/h, for the isotope's tabulated quadrupole moment Q (Stone, IAEA, INDC(NDS)-0833, 2021). A site's number counts its element's sites in the structure's order."], "caution": "Some of these results are doubtful; see the notes after them.", "values": {"sites": {"La1": {"Vzz_1e21_V_per_m2": -2.63, "asymmetry": 0.0, "Vzz_axis": "along c (towards a neighbouring Rh)", "isotope": "139La", "quadrupole_coupling_size_MHz": 13.1, "highest_NQR_line_MHz": 2.81}, "La2": {"Vzz_1e21_V_per_m2": 1.92, "asymmetry": 0.0, "Vzz_axis": "along c (towards a neighbouring Mg)", "isotope": "139La", "quadrupole_coupling_size_MHz": 9.58, "highest_NQR_line_MHz": 2.05}, "Mg1": {"Vzz_1e21_V_per_m2": -0.19, "asymmetry": 0.0, "isotope": "25Mg", "quadrupole_coupling_size_MHz": 0.912, "highest_NQR_line_MHz": 0.274}, "Mg2": {"Vzz_1e21_V_per_m2": 0.87, "asymmetry": 0.73, "isotope": "25Mg", "quadrupole_coupling_size_MHz": 4.19, "highest_NQR_line_MHz": 1.16}, "Mg3": {"Vzz_1e21_V_per_m2": 0.53, "asymmetry": 0.42, "isotope": "25Mg", "quadrupole_coupling_size_MHz": 2.57, "highest_NQR_line_MHz": 0.748}, "Mg4": {"Vzz_1e21_V_per_m2": 0.45, "asymmetry": 0.91, "isotope": "25Mg", "quadrupole_coupling_size_MHz": 2.16, "highest_NQR_line_MHz": 0.58}, "Mg5": {"Vzz_1e21_V_per_m2": -0.53, "asymmetry": 0.99, "isotope": "25Mg", "quadrupole_coupling_size_MHz": 2.57, "highest_NQR_line_MHz": 0.681}, "Rh": {"Vzz_1e21_V_per_m2": 7.64, "asymmetry": 0.0}}}, "structure": {"cell": {"a": 10.249, "c": 14.94}, "sites": [["La", "3a", 0, 0, 0], ["La", "3a", 0, 0, 0.3501], ["Mg", "3a", 0, 0, 0.6117], ["Mg", "9b", 0.1645, 0.8355, 0.1697], ["Mg", "9b", 0.1638, 0.8362, 0.863], ["Mg", "9b", 0.1742, 0.8258, 0.5166], ["Mg", "18c", 0.0392, 0.3725, 0.3519], ["Rh", "3a", 0, 0, 0.8008]], "relaxed_in": "r²SCAN", "starting_structure": "a calculated one from the Alexandria database"}, "ground_state": {"method": "r²SCAN", "program": "dft", "energy_above_hull_meV_per_atom": 63, "magnetic_order": "none"}, "notes_on_the_results": {"notes": ["At La1, a coarser mesh of k-points changes the gradient by 6%.", "At Mg1, Mg2, Mg3, Mg4, Mg5 and Rh, a coarser mesh of k-points may change the gradient by up to a quarter, or by 0.04 × 10²¹ V/m² where it is small.", "Where the asymmetry is near 1, Vzz's sign and axis say little."]}, "run_times": {"this_property": ["r²SCAN single point with electric field gradients, 2 runs (19 atoms): 16 s (200 k-points) and 28 s (500 k-points) on 16 vCPUs (AMD EPYC)."]}}